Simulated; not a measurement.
{"material": "amorphous SiO₂/largely crystalline HfO₂ with an oxide layer of 75% Ta and 25% Sc", "family": "dipole layers between amorphous silica and largely crystalline hafnia", "design": {"dopant": "Sc", "codopant": "Ta", "share": 75}, "added_cations_1e14_per_cm2": {"Sc": 1.81, "Ta": 5.44}, "method": "Learned potentials made this structure. NEP89 quenched the two films, and PET-MAD relaxed them, and then, with every mass set to 25 u, melted the middle of the stack at 5000 K, held it at 3200 K for 4.5 ps, cooled it to 1400 K in 9 ps and then to 100 K, and relaxed it. r²SCAN at 500 eV (PAW, Γ point, dipole correction) then relaxed it for up to 12 steps, towards 0.12 eV/Å. Atoms tagged 0 stayed where the potentials put them, and those tagged 2 moved as one body. The undoped stacks' and crystalline oxides' values were calculated beforehand in the DFT code, with the same PAW files. A threshold shift is the vacuum step of a blank, which is the same stack with a layer of HfO₂, less this stack's.", "check_against_measurements": "This method missed its check: for six elements, differences between mean shifts were 0.32 V off, where 0.25 was allowed and predicting no change gives 0.44. That supports a large change's direction, and not its size. The other quantities are unchecked. Measured with Sc alone, in other stacks: −0.05 V for a whole film of its oxide, with fixed charge taken out (Adachi et al., ECS Transactions 11(4), 157, 2007).", "limits": "There is no silicon channel, gate metal or fixed charge, and the layer was put at the interface by hand. The potentials have no explicit long-range electrostatics. PET-MAD's energies favour large dipoles more than r²SCAN's do, so it probably exaggerates differences between layers. The slab's free faces can set its gap. The melt's height is fixed by an assumed volume for each oxide, which the added thickness mostly repeats.", "note": "This is one small glass. Its step scatters from glass to glass by 0.6 to 1.2 V, depending on the layer, so only the mean of many is a prediction. A state's shares are as the DFT code divides it among the atoms, and another division would give other shares.", "zero_of_the_shifts": "The blank only adds HfO₂ to HfO₂, which should shift nothing, yet its vacuum step lies 0.26 ± 0.05 V from that of the stack with no layer, for an unknown cause. So the zero of these shifts is unsure by about that much, and those from the blank were mostly more negative than the measured ones. This layer's mean shift is negative from the blank and positive from the stack with no layer, so the calculation doesn't show which way it moves a threshold.", "threshold_shift_of_all_cells_V": {"mean": -0.075, "standard_error": 0.071, "cells": 124, "mean_from_the_stack_with_no_layer": 0.193}, "r2SCAN": {"vacuum_step_hafnia_less_silica_eV": -0.858, "slab_gap_eV": 3.641, "highest_filled_state_shares": {"O": 0.95, "Si": 0.0, "Hf": 0.05, "Ta": 0.0, "Sc": 0.0}, "lowest_empty_state_shares": {"O": 0.38, "Si": 0.0, "Hf": 0.11, "Ta": 0.49, "Sc": 0.02}, "threshold_shift_V": -1.07, "largest_force_left_eV_per_angstrom": 0.111, "dopants": {"Sc": {"effective_coordination_number": 4.84, "oxygen_bond_angstrom": 2.103, "share_of_its_oxygens_on_Si": 0.3, "share_of_its_oxygens_on_Hf": 0.5}, "Ta": {"effective_coordination_number": 4.87, "oxygen_bond_angstrom": 1.921, "share_of_its_oxygens_on_Si": 0.24, "share_of_its_oxygens_on_Hf": 0.48}}, "Si_O_Si_bridges": 43, "oxygens_on_one_Si": 10, "O_O_bonds": 0}, "structure_from_the_learned_potentials": {"cell_angstrom": [10.5, 10.5, 29.0], "elements": "O O O O Si O O Si Si Si O O Si O O O O Si Si O O O O O Si Si O Si O O O O O Si Si Si O Si Si Si Si O O O O O O Si O O O O O O O O O O Si Si Si O O Si O O Si O O O Si O O O O O Hf O O Hf O O O O Hf O O O O O O O Hf O Hf O Hf O O Hf O O Hf Hf Hf Hf O Hf Hf O O Hf O O Hf O O O O O O Hf Hf O Hf O O O O O Hf Hf Hf O O Hf O Hf O O Hf O O O O O O Ta O Sc Ta O O Ta O O O O O Sc O O Ta O Ta O O O Ta O", "tags": "10110100000110001001000101100101011111111000110110010101111011101001000121111222212212211111221112221112111221121212212121112112121222221221122211111111111111111111111111", "positions_angstrom": [[2.087, 7.019, 10.283], [8.428, 9.501, 7.176], [1.126, 2.77, 9.431], [1.179, 8.237, 15.125], [6.46, 1.243, 5.699], [8.638, 8.332, 11.851], [7.334, 5.438, 5.416], [0.918, 10.482, 6.213], [5.293, 10.36, 7.944], [8.407, 6.592, 5.874], [3.147, 2.494, 5.782], [0.464, 6.206, 13.421], [7.264, 8.012, 11.023], [2.041, 4.934, 5.752], [6.105, 4.55, 7.666], [6.341, 0.931, 7.292], [5.298, 0.011, 9.511], [0.314, 2.493, 8.026], [7.405, 8.448, 7.871], [1.664, 9.569, 10.021], [0.814, 1.424, 6.936], [8.409, 8.034, 5.044], [5.873, 8.886, 7.482], [4.897, 5.05, 10.064], [0.693, 5.272, 6.62], [4.94, 9.944, 12.052], [5.188, 1.049, 11.654], [3.574, 0.929, 5.827], [9.287, 2.164, 8.419], [5.179, 2.624, 9.329], [3.861, 0.274, 7.303], [3.804, 9.029, 11.352], [2.281, 0.068, 5.315], [0.388, 9.383, 9.022], [1.519, 7.389, 13.789], [0.238, 4.615, 13.268], [2.91, 6.633, 14.055], [0.788, 6.522, 9.393], [8.999, 1.434, 9.82], [10.135, 3.596, 15.774], [2.303, 8.474, 11.046], [7.872, 6.982, 7.367], [10.147, 10.115, 5.265], [5.003, 0.852, 5.029], [6.34, 9.125, 11.856], [10.332, 7.864, 9.296], [0.218, 3.897, 7.285], [5.809, 1.42, 10.182], [1.04, 3.908, 12.022], [9.927, 5.966, 5.849], [1.153, 6.205, 7.848], [6.717, 6.525, 11.178], [7.592, 0.254, 5.039], [1.586, 8.37, 12.49], [3.555, 4.084, 7.793], [7.43, 1.327, 10.136], [9.03, 2.533, 15.276], [6.612, 3.848, 11.714], [0.33, 3.637, 10.592], [6.264, 4.364, 6.034], [5.756, 5.212, 11.518], [9.813, 0.008, 9.617], [0.077, 5.17, 10.014], [4.898, 4.13, 8.706], [9.562, 2.578, 10.91], [6.743, 2.852, 5.584], [3.355, 4.049, 6.167], [9.179, 4.301, 13.19], [0.94, 9.397, 7.417], [4.732, 4.597, 5.479], [8.635, 9.6, 5.566], [7.449, 8.459, 9.486], [4.606, 9.457, 22.155], [0.663, 7.948, 20.085], [4.689, 10.163, 13.648], [3.332, 9.455, 18.308], [9.799, 4.278, 18.604], [7.375, 0.711, 23.915], [2.077, 9.455, 21.949], [0.835, 2.458, 23.538], [7.375, 7.713, 23.927], [8.51, 4.15, 20.309], [7.375, 4.206, 23.921], [4.932, 4.211, 23.964], [4.511, 0.684, 18.448], [4.932, 7.705, 23.966], [4.611, 2.46, 22.15], [8.48, 5.922, 18.473], [6.518, 0.548, 16.028], [8.492, 2.651, 18.17], [3.214, 4.216, 20.364], [0.525, 9.042, 17.69], [6.08, 2.458, 23.544], [9.854, 9.457, 22.158], [4.855, 4.219, 17.99], [5.989, 4.261, 19.698], [7.25, 2.361, 19.819], [4.933, 0.71, 23.966], [7.326, 5.966, 21.966], [6.079, 9.457, 23.547], [3.454, 2.299, 14.299], [3.21, 7.644, 20.159], [7.4, 2.308, 16.442], [0.83, 5.958, 23.54], [2.033, 2.438, 19.863], [1.839, 9.556, 19.732], [0.928, 0.807, 19.528], [3.492, 7.708, 22.435], [6.075, 5.959, 23.547], [0.744, 3.982, 19.898], [3.534, 5.82, 18.378], [8.739, 7.709, 22.448], [3.273, 2.637, 18.161], [7.325, 9.459, 21.962], [7.032, 6.009, 19.905], [4.609, 5.96, 22.147], [10.187, 4.212, 23.968], [8.366, 0.722, 20.364], [2.128, 7.711, 23.913], [5.892, 7.726, 19.9], [9.855, 5.961, 22.154], [2.063, 5.893, 19.819], [7.113, 9.482, 19.907], [3.36, 0.756, 20.228], [3.495, 4.209, 22.432], [8.462, 7.672, 20.347], [5.922, 0.621, 19.91], [2.082, 2.46, 21.949], [4.972, 5.549, 12.912], [2.128, 4.205, 23.906], [4.477, 7.686, 18.303], [3.497, 0.708, 22.432], [8.743, 4.21, 22.447], [10.188, 0.709, 23.967], [9.858, 2.462, 22.154], [0.834, 9.455, 23.539], [0.511, 6.007, 18.418], [8.745, 0.709, 22.444], [2.128, 0.706, 23.903], [4.059, 4.519, 15.954], [9.798, 7.683, 18.698], [2.079, 5.964, 21.953], [10.186, 7.706, 23.971], [7.33, 2.464, 21.96], [5.888, 2.247, 18.083], [7.345, 9.041, 14.656], [6.337, 2.518, 14.495], [0.353, 9.795, 15.92], [8.361, 7.63, 16.529], [2.482, 2.477, 16.078], [8.408, 9.642, 13.248], [9.052, 10.485, 16.353], [4.411, 7.332, 16.2], [7.495, 9.433, 16.597], [5.908, 9.39, 17.881], [6.505, 6.181, 15.017], [1.399, 0.766, 15.901], [0.799, 3.885, 14.663], [8.038, 0.875, 12.795], [7.804, 2.914, 12.953], [8.377, 9.262, 18.391], [4.069, 1.056, 16.382], [7.523, 5.89, 16.521], [6.074, 6.216, 17.876], [4.498, 6.007, 14.859], [0.539, 3.255, 17.088], [9.228, 4.878, 16.296], [10.027, 9.813, 14.069], [4.893, 1.257, 14.688], [6.622, 4.133, 16.722]]}, "structure_after_r2SCAN": {"cell_angstrom": [10.5, 10.5, 29.0], "elements": "O O O O Si O O Si Si Si O O Si O O O O Si Si O O O O O Si Si O Si O O O O O Si Si Si O Si Si Si Si O O O O O O Si O O O O O O O O O O Si Si Si O O Si O O Si O O O Si O O O O O Hf O O Hf O O O O Hf O O O O O O O Hf O Hf O Hf O O Hf O O Hf Hf Hf Hf O Hf Hf O O Hf O O Hf O O O O O O Hf Hf O Hf O O O O O Hf Hf Hf O O Hf O Hf O O Hf O O O O O O Ta O Sc Ta O O Ta O O O O O Sc O O Ta O Ta O O O Ta O", "tags": "10110100000110001001000101100101011111111000110110010101111011101001000121111222212212211111221112221112111221121212212121112112121222221221122211111111111111111111111111", "positions_angstrom": [[2.077, 6.982, 10.245], [8.428, 9.501, 7.176], [1.139, 2.77, 9.411], [1.346, 8.172, 15.054], [6.46, 1.243, 5.699], [8.758, 8.195, 11.733], [7.334, 5.438, 5.416], [0.918, 10.482, 6.213], [5.293, 10.36, 7.944], [8.407, 6.592, 5.874], [3.147, 2.494, 5.782], [0.464, 6.271, 13.303], [7.349, 7.903, 10.97], [2.041, 4.934, 5.752], [6.105, 4.55, 7.666], [6.341, 0.931, 7.292], [5.307, 0.035, 9.508], [0.314, 2.493, 8.026], [7.405, 8.448, 7.871], [1.696, 9.545, 9.996], [0.814, 1.424, 6.936], [8.409, 8.034, 5.044], [5.873, 8.886, 7.482], [4.905, 5.059, 10.035], [0.693, 5.272, 6.62], [5.021, 9.809, 11.949], [5.271, 0.962, 11.682], [3.574, 0.929, 5.827], [9.287, 2.164, 8.419], [5.163, 2.624, 9.346], [3.861, 0.274, 7.303], [3.921, 8.916, 11.167], [2.281, 0.068, 5.315], [0.405, 9.377, 9.017], [1.621, 7.344, 13.698], [0.287, 4.678, 13.124], [2.931, 6.442, 13.908], [0.759, 6.52, 9.377], [9.013, 1.421, 9.814], [10.241, 3.486, 15.532], [2.378, 8.434, 10.97], [7.872, 6.982, 7.367], [10.147, 10.115, 5.265], [5.003, 0.852, 5.029], [6.441, 9.028, 11.78], [10.326, 7.869, 9.28], [0.218, 3.897, 7.285], [5.83, 1.436, 10.195], [1.119, 3.975, 11.899], [9.927, 5.966, 5.849], [1.153, 6.205, 7.848], [6.814, 6.417, 11.123], [7.592, 0.254, 5.039], [1.76, 8.378, 12.454], [3.555, 4.084, 7.793], [7.442, 1.322, 10.091], [9.14, 2.438, 14.979], [6.681, 3.738, 11.57], [0.331, 3.659, 10.536], [6.264, 4.364, 6.034], [5.837, 5.116, 11.428], [9.839, 0.004, 9.616], [0.01, 5.174, 9.955], [4.898, 4.13, 8.706], [9.582, 2.577, 10.896], [6.743, 2.852, 5.584], [3.355, 4.049, 6.167], [9.233, 4.35, 13.008], [0.94, 9.397, 7.417], [4.732, 4.597, 5.479], [8.635, 9.6, 5.566], [7.475, 8.437, 9.464], [4.769, 9.287, 21.883], [0.818, 7.758, 19.84], [4.714, 9.95, 13.535], [3.454, 9.306, 18.036], [9.927, 4.127, 18.346], [7.538, 0.54, 23.643], [2.24, 9.285, 21.677], [0.998, 2.287, 23.265], [7.538, 7.543, 23.654], [8.672, 3.982, 20.042], [7.538, 4.036, 23.649], [5.095, 4.041, 23.691], [4.647, 0.519, 18.173], [5.094, 7.535, 23.694], [4.774, 2.289, 21.878], [8.61, 5.775, 18.214], [6.621, 0.41, 15.787], [8.624, 2.502, 17.9], [3.383, 4.044, 20.083], [0.636, 8.972, 17.529], [6.243, 2.288, 23.272], [10.016, 9.286, 21.886], [4.972, 4.042, 17.795], [6.154, 4.108, 19.449], [7.406, 2.19, 19.551], [5.096, 0.54, 23.694], [7.489, 5.796, 21.694], [6.242, 9.287, 23.275], [3.543, 2.177, 14.026], [3.356, 7.494, 19.897], [7.514, 2.158, 16.184], [0.993, 5.788, 23.268], [2.17, 2.27, 19.607], [1.971, 9.4, 19.476], [1.056, 0.649, 19.322], [3.655, 7.537, 22.163], [6.238, 5.788, 23.275], [0.902, 3.832, 19.612], [3.666, 5.667, 18.143], [8.902, 7.539, 22.176], [3.403, 2.485, 17.91], [7.488, 9.289, 21.69], [7.175, 5.866, 19.647], [4.772, 5.789, 21.875], [10.35, 4.041, 23.696], [8.514, 0.553, 20.081], [2.291, 7.541, 23.641], [6.032, 7.578, 19.665], [10.018, 5.791, 21.882], [2.193, 5.726, 19.552], [7.244, 9.329, 19.655], [3.507, 0.595, 19.951], [3.658, 4.039, 22.16], [8.618, 7.504, 20.087], [6.058, 0.462, 19.645], [2.245, 2.29, 21.677], [5.014, 5.402, 12.788], [2.291, 4.034, 23.634], [4.593, 7.54, 18.082], [3.66, 0.538, 22.16], [8.906, 4.04, 22.174], [10.351, 0.539, 23.694], [10.021, 2.291, 21.882], [0.996, 9.285, 23.267], [0.646, 5.856, 18.149], [8.908, 0.539, 22.172], [2.291, 0.535, 23.631], [4.129, 4.324, 15.771], [9.947, 7.525, 18.46], [2.242, 5.794, 21.681], [10.349, 7.536, 23.698], [7.493, 2.293, 21.688], [6.026, 2.085, 17.832], [7.463, 8.926, 14.428], [6.456, 2.397, 14.266], [0.475, 9.741, 15.766], [8.463, 7.493, 16.248], [2.64, 2.41, 15.843], [8.566, 9.551, 13.077], [9.145, 10.413, 16.156], [4.473, 7.177, 16.002], [7.613, 9.302, 16.365], [6.02, 9.25, 17.628], [6.546, 6.039, 14.822], [1.512, 0.707, 15.704], [0.888, 3.889, 14.453], [8.212, 0.782, 12.605], [7.972, 2.842, 12.787], [8.49, 9.067, 18.133], [4.196, 0.976, 16.11], [7.618, 5.752, 16.288], [6.203, 6.092, 17.648], [4.545, 5.837, 14.695], [0.65, 3.111, 16.828], [9.332, 4.746, 16.067], [10.183, 9.688, 13.907], [4.991, 1.145, 14.408], [6.74, 3.988, 16.508]]}, "run_times": ["melt and quench of 2 cells with the learned potential PET-MAD, 64 runs (170 atoms): 2,195 to 5,505 s each on 4 vCPUs (AMD EPYC, Intel Xeon).", "r²SCAN relaxation, 126 runs (170 atoms): 146 to 971 s each on 16 vCPUs (AMD EPYC, Intel Xeon).", "HSE06 single point, 4 runs (170 atoms): 446 to 531 s each on 16 vCPUs (AMD EPYC)."]}